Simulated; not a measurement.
{"what": "The least recoil energy that knocks O off a surface, as in sputtering and in the ion step of plasma atomic layer etching", "surface": "Si₀.₅Ge₀.₅(100)-(2×1), with one H on each dimer atom, then modified (added O: 2 in the cell, or 1.6 per nm²)", "kick": "It's given to the O atom, along the outward normal.", "series": "Other records change the material, its ending, the modifier, its coverage, the kicked atoms or the angle.", "method": "Born–Oppenheimer molecular dynamics in plane-wave PAW DFT, with r²SCAN in VASP, a cutoff of 400 eV and no dipole correction. It has a shifted 2×2 mesh, Gaussian smearing of 0.08 eV, whose free energy it follows, and the PAW files Ge, H, O and Si.", "search": "The kicked atoms are given one common velocity, and the rest start still, at 0 K. Velocity Verlet moves them on VASP's forces, with no thermostat and a time step that keeps each move under about 0.1 Å. As bonds stretch, the electrons are solved again from spin-polarised starts, and a lower state is taken. A trial near the threshold then goes back to about where that state became the lower. The energy that it still gains is added to the outward motion of the kicked atoms and their ligands. A trial ends once the leading atom has turned back, or has come clear, with whatever it carries, by 2.5 Å more than the covalent radii's sum and at least 4 Å, or by 0.8 Å less once it's over the whole slab and pulled by under 0.2 eV/Å. One that does neither in 1.6 ps or 700 steps, or that nears the slab's next image, counts as not leaving. One that is clear counts as leaving if it has energy to spare. That is its kinetic energy along the normal, less the binding that remains and the numerical drift of the total energy, of which a hot molecule, or one with atoms that weren't kicked, is charged only its rise's share. The binding comes from the slab and the fragment calculated apart, each neutral and as it stands. Kicks are tried until one that takes it off and one that doesn't lie within 6%. That assumes that a stronger kick never does less, which can fail where the atom runs into others or can take them with it. Where that seemed likely, a weaker kick was tried too.", "limits": "This is one site and one direction, and counts only the first flight. What leaves is taken to be neutral, and the electrons stay in their lowest state that was found. Their total spin is free to change, which a real flight may be too quick for, and would then cost more. There are no vibrations, which would spread the threshold, and no spin–orbit coupling, which would lower it for a heavy open-shell atom. It isn't the ion energy at which sputtering begins, since an ion passes on only part of its energy, and that has to be turned outwards.", "check_against_measurements": "Three thresholds in r²SCAN were checked against electron-beam damage. A threshold's largest part is the energy to free an atom, which was checked by 24 elements' cohesive energies, without zero-point or spin–orbit terms. In r²SCAN those are a mean of 0.36 eV (6%) off, and the differences between elements 0.51 eV (25%), of which 94% have the right sign. The three thresholds meet the marks that were set beforehand, and those differences miss theirs, of 20%. Neither check has a surface of this sort, so it's unchecked.", "slab": "Ge₂₈H₂₄O₂Si₂₈, over 122 Å². The slab was cut from the bulk crystal, with 7 atomic layers and an H-capped back. The lowest 2 layers and their H are held. Of the surface before its modification: The alloy is one random arrangement, with each layer half Ge and every dimer Si–Ge, whereas Ge gathers at a real face. The modified layer is the lowest, in r²SCAN+rVV10 in our DFT code, of those that learned potentials proposed after 3,735 trial structures. A plasma leaves a layer that is less ordered, and often thicker. Its lattice is r²SCAN+rVV10's, from our DFT code. Its free atoms were relaxed in r²SCAN in VASP, to a largest force of 0.04 eV/Å.", "threshold_in_r²SCAN": {"eV": 10.5, "between_eV": [10.19, 10.75], "found": "as the middle of those two kicks, to within 2.7%", "the_O_leaves_just_above_it_as": "OSi"}, "the_kicked_atoms": {"about": "In r²SCAN, before the kick. Bonds are judged by distance, up to 1.25 times the covalent radii's sum, but none is counted between a compound's cations, and only one for an H on a non-metal. Bader's charges scatter by about 0.1 e between like atoms, and divide a bond between the host's own atoms unreliably.", "kicked_mass_Da": 16.0, "depth_of_the_O_under_the_highest_atom_Å": 1.49, "bonds_to_the_rest_Å": {"O–Si": [1.64, 1.64]}, "Bader_charges_e": {"the_kicked_O": -1.63, "mean_of_the_atoms_that_hold_it": {"Si": 1.77}}, "the_slab's_gap_on_these_k_points_eV": 1.8}, "frozen_removal_energy": {"about": "The energy to take the kicked atoms far away with every atom frozen, theirs and the slab's, as single points on the r²SCAN structure. The slab and the free atoms are each neutral, and each the lowest that a few starting spins led to. The other methods start from r²SCAN's electronic states, and only rVV10 has long-range dispersion. Nothing relaxes, so it's more than a desorption energy.", "eV": {"r²SCAN": 7.89, "r²SCAN+rVV10": 7.95, "PBEsol": 8.22, "RPBE": 7.3, "HSE06": 7.68}, "the_methods": "agree that it costs energy", "spread_eV": 0.92, "spread_%_of_r²SCAN's": 11.6, "moments_in_r²SCAN_μB": {"free O": 2, "the slab that is left": 0.0}}, "trials_in_r²SCAN": [{"kick_eV": 8.662, "outcome": "the O turned back", "after_fs": 93, "steps_calculated": 87, "highest_rise_Å": 2.86, "gained_by_changes_of_spin_state_eV": 0.03, "drift_of_the_total_energy_%_of_the_kick": 1.6}, {"kick_eV": 10.19, "outcome": "the O turned back", "after_fs": 403, "steps_calculated": 525, "highest_rise_Å": 3.32, "gained_by_changes_of_spin_state_eV": 0.01, "drift_of_the_total_energy_%_of_the_kick": 0.7}, {"kick_eV": 10.75, "outcome": "OSi leaves", "after_fs": 204, "steps_calculated": 285, "highest_rise_Å": 3.11, "kinetic_energy_along_the_normal_eV": 0.58, "binding_that_remains_eV": 0.02, "spare_eV": 0.57, "gained_by_changes_of_spin_state_eV": 0.05, "drift_of_the_total_energy_%_of_the_kick": -0.4}, {"kick_eV": 11.34, "outcome": "O(SiH) leaves", "after_fs": 232, "steps_calculated": 292, "highest_rise_Å": 5.75, "kinetic_energy_along_the_normal_eV": 0.61, "binding_that_remains_eV": 0.02, "spare_eV": 0.57, "gained_by_changes_of_spin_state_eV": 0.06, "drift_of_the_total_energy_%_of_the_kick": 0.7}], "the_slowest_flight_that_left": {"about": "In r²SCAN, after the kick of 10.75 eV. The rise, the kinetic energy and the pull are along the normal, for the centre of mass of the kicked atoms with any ligands that hung on them, less any that have broken away. Their moment is that within the PAW spheres, which hold only part of it.", "columns": ["fs", "rise_Å", "kinetic_energy_eV", "the_cell's_potential_energy_eV", "pull_back_eV_per_Å", "moment_μB"], "rows": [[4.84, 0.54, 9.27, 1.47, 4.39, 0.0], [10.29, 1.07, 6.57, 3.77, 5.35, 0.0], [16.51, 1.56, 4.11, 5.57, 4.18, 0.48], [23.65, 2.01, 2.45, 6.79, 3.47, 0.66], [35.65, 2.51, 0.68, 6.86, 3.85, 0.69], [201.11, 3.02, 1.1, 6.84, 3.49, 0.0]], "as_OSi_comes_clear": {"angle_from_the_normal_deg": 24, "kinetic_energy_of_its_sideways_motion_eV": 0.12, "kinetic_energy_of_its_rotation_and_vibration_eV": 0.44, "kinetic_energy_of_the_slab_eV": 1.27, "largest_move_of_an_atom_of_the_slab_Å": 2.4}}, "least_energy_of_a_particle_that_could_give_the_kick": {"about": "By the kinematics of one elastic head-on collision, from the r²SCAN threshold. They hold only for one direct hit from behind the atom, as by an electron that has crossed a thin foil, and aren't thresholds for a plasma's ions.", "an_ion_eV": {"He": 16.4, "Ne": 10.6, "Ar": 12.8, "Kr": 19.4, "Xe": 27.0}, "an_electron_keV": 71.4}, "tests_of_the_method": {"The frozen removal energy in r²SCAN on a Γ-centred 3×3 mesh": {"eV": 7.89, "difference_eV": 0.0, "difference_%": 0.0}}, "structure": {"about": "In Å, with atoms counted from 0.", "cell": [[11.067, 0.0, 0.0], [0.0, 11.067, 0.0], [0.0, 0.0, 25.0]], "symbols": ["Si", "Si", "Ge", "Si", "Ge", "Si", "Ge", "Ge", "Ge", "Si", "Ge", "Si", "Si", "Si", "Ge", "Ge", "H", "H", "H", "H", "H", "H", "H", "H", "H", "H", "H", "H", "H", "H", "H", "H", "Si", "Ge", "Ge", "Si", "Ge", "Si", "Si", "Ge", "Si", "Ge", "Si", "Ge", "Si", "Ge", "Ge", "Si", "Ge", "Si", "Si", "Ge", "Si", "Ge", "Ge", "Si", "Ge", "Si", "Si", "Ge", "Ge", "Ge", "Si", "Si", "Si", "Ge", "Si", "Ge", "Si", "Ge", "Si", "Ge", "H", "H", "H", "H", "H", "H", "H", "H", "O", "O"], "positions": [[8.3, 5.533, 2.959], [0.0, 8.3, 2.959], [8.3, 0.0, 2.959], [0.0, 2.767, 2.959], [2.767, 5.533, 2.959], [5.533, 8.3, 2.959], [2.767, 0.0, 2.959], [5.533, 2.767, 2.959], [9.683, 4.15, 4.343], [1.383, 6.917, 4.343], [9.683, 9.683, 4.343], [1.383, 1.383, 4.343], [4.15, 4.15, 4.343], [6.917, 6.917, 4.343], [4.15, 9.683, 4.343], [6.917, 1.383, 4.343], [7.483, 4.721, 2.046], [9.133, 6.326, 2.044], [0.831, 9.102, 2.049], [10.237, 7.505, 2.044], [7.467, 10.225, 2.018], [9.121, 0.841, 2.006], [10.257, 1.954, 2.036], [0.807, 3.582, 2.037], [3.584, 6.371, 2.0], [1.93, 4.685, 2.029], [6.342, 9.119, 2.042], [4.724, 7.488, 2.036], [1.928, 10.234, 2.017], [3.598, 0.842, 2.015], [6.372, 3.599, 2.017], [4.704, 1.916, 2.021], [0.047, 5.517, 5.731], [2.752, 8.274, 5.732], [11.052, 0.048, 5.752], [2.715, 2.825, 5.665], [5.557, 5.52, 5.728], [8.263, 8.275, 5.686], [5.539, 11.069, 5.684], [8.335, 2.745, 5.811], [1.385, 4.13, 7.161], [4.178, 6.918, 7.194], [1.38, 9.696, 7.032], [4.112, 1.404, 6.964], [6.947, 4.168, 7.12], [9.63, 6.867, 7.056], [6.901, 9.683, 7.087], [9.718, 1.385, 7.252], [2.825, 5.468, 8.634], [5.374, 8.52, 8.513], [2.673, 11.138, 8.301], [5.57, 2.722, 8.379], [8.27, 5.504, 8.512], [11.096, 8.281, 8.366], [8.363, 10.959, 8.612], [0.03, 2.773, 8.597], [4.299, 4.009, 9.991], [7.342, 6.809, 10.269], [3.949, 9.88, 9.741], [6.846, 1.295, 9.895], [9.656, 4.181, 9.952], [1.371, 6.949, 9.914], [9.871, 9.587, 9.92], [1.433, 1.32, 9.825], [6.016, 4.475, 11.609], [9.168, 7.808, 11.341], [4.966, 0.412, 11.079], [7.901, 3.0, 11.242], [10.719, 5.96, 11.21], [2.259, 8.892, 11.103], [0.528, 10.627, 11.065], [3.252, 2.146, 11.138], [5.454, 4.305, 12.974], [8.819, 8.218, 12.783], [5.3, -0.076, 12.446], [8.451, 2.444, 12.575], [11.177, 5.516, 12.555], [2.75, 8.582, 12.533], [0.156, 11.018, 12.454], [2.836, 2.508, 12.581], [6.602, 6.0, 11.486], [6.242, 7.862, 9.734]], "held_atoms": [0, 1, 2, 3, 4, 5, 6, 7, 8, 9, 10, 11, 12, 13, 14, 15, 16, 17, 18, 19, 20, 21, 22, 23, 24, 25, 26, 27, 28, 29, 30, 31], "kicked_atoms": [80], "direction_of_the_kick": [0, 0, 1], "moves_of_over_0.2_Å_by_the_end_of_the_trial_at_10.75_eV": {"Ge 46": [0.0, 0.07, 0.21], "Ge 48": [-0.19, 0.04, -0.05], "Si 49": [-0.02, -0.1, 0.18], "Ge 51": [-0.03, 0.09, 0.18], "Si 52": [0.15, -0.08, -0.11], "Ge 53": [-0.14, 0.08, 0.13], "Ge 54": [-0.1, 0.15, 0.33], "Ge 56": [-0.29, 0.07, -0.01], "Si 57": [0.09, -0.3, -0.19], "Si 58": [0.1, 0.08, 0.23], "Ge 59": [0.02, 0.36, 0.31], "Ge 60": [0.26, -0.04, 0.01], "Si 62": [-0.13, 0.01, 0.23], "Si 64": [1.08, -0.59, 4.3], "Ge 65": [-0.12, -0.2, -0.02], "Si 66": [0.05, 0.19, 0.24], "Ge 67": [0.26, 0.34, 0.17], "Ge 71": [-0.15, -0.02, 0.13], "H 72": [-0.38, -0.3, -2.35], "H 73": [-0.47, -0.37, -0.09], "H 74": [0.0, 0.22, 0.27], "H 75": [0.43, 0.33, 0.08], "H 79": [-0.27, 0.04, 0.08], "O 80": [0.24, -1.7, 3.11], "O 81": [0.0, -0.45, -0.08]}}, "run_times": ["r²SCAN relaxation in VASP (82 atoms): 264 s on 32 vCPUs (AMD EPYC).", "single point in VASP (r²SCAN), 6 runs (79 to 82 atoms): 71 to 409 s each on 32 vCPUs (AMD EPYC, Intel Xeon).", "single points of a free atom or molecule in VASP, in several spin states (r²SCAN), 3 runs (1 to 3 atoms): 37 to 53 s each on 16 vCPUs (AMD EPYC, Intel Xeon).", "a leg of a r²SCAN trajectory in VASP, 24 runs (82 atoms): 913 to 5,058 s each on 32 vCPUs (AMD EPYC, Intel Xeon).", "single points in VASP (r²SCAN, r²SCAN+rVV10, PBEsol, RPBE), 2 runs (81 to 82 atoms): 124 to 154 s each on 32 vCPUs (AMD EPYC, Intel Xeon).", "single points of a free atom or molecule in VASP, in several spin states (r²SCAN, r²SCAN+rVV10, PBEsol, RPBE) (1 atoms): 45 s on 16 vCPUs (AMD EPYC).", "r²SCAN single point in VASP, with Bader's charges by critic2 (82 atoms): 89 s on 32 vCPUs (AMD EPYC).", "single points in VASP (r²SCAN, HSE06), 2 runs (81 to 82 atoms): 795 to 976 s each on 32 vCPUs (AMD EPYC).", "single points of a free atom or molecule in VASP, in several spin states (r²SCAN, HSE06) (1 atoms): 55 s on 16 vCPUs (AMD EPYC)."]}